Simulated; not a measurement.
{"formula": "Rb4La3PuO8", "space_group": "R-3m", "property": "relaxed structure and formation energy", "method": {"name": "r²SCAN", "program": "dft", "known_error": "On compounds of Pa to Cm in our tests, with or without rVV10, it missed over 50 measured formation enthalpies by 0.07 to 0.08 eV per atom and 147 volumes by 2.2% on average."}, "notes": ["A learned potential took the relaxation's first steps, and DFT finished it. No distortion of lower symmetry was looked for, except any that an order of spins or orbitals brings, so the crystal may be unstable against one.", "The values with spin–orbit coupling rest on a further run, with no atom moved and the spins started along c. All the others leave it out. With Pa to Cm we haven't tested the coupling's effect on the formation energy against measurement, and it can differ much between functionals and between programs.", "The hull is built from a list of measured and predicted phases of these elements, in the same method. Most of those were relaxed by a learned potential and then loosely by DFT, which in a few left the potential's cell as it was.", "In our tests the cohesive energies of Th to Cm missed by up to 1 eV per atom.", "The density takes Pu's mass number as 244.", "A label such as Rb1 counts that element's sites, in the structure's order.", "The formation energy is relative to bcc Rb, double hcp La, distorted δ-Pu (not its usual form, antiferromagnetic in r²SCAN, unlike the real metal) and O₂ molecules.", "Our list of phases has no other structure of this formula, so none was compared.", "A partly filled 5f shell has several states in r²SCAN, and a calculation can end in one that is up to 0.1 eV per atom above the lowest, with another gap and another ranking of the magnetic orders.", "The moments on plutonium are the spins alone, without the orbital moment, which opposes the spin and is usually as large or larger. The real moments on plutonium, and their order, may be quite different, or they may vanish. With five 5f electrons plutonium's real moment is about 1 μB at most, and with six it is zero, so a larger spin here doesn't mean a larger real moment.", "Plutonium has no stable isotope, so this crystal is radioactive.", "With spin–orbit coupling a gap in r²SCAN is usually too narrow, so it needn't be nearer the real one than the gap without.", "r²SCAN can choose the wrong magnetic order, or give one to a crystal that really has none."], "caution": "Some of these results are doubtful; see the notes after them.", "values": {"formation_energy_eV_per_atom": -2.787, "energy_above_hull_meV_per_atom": 5, "cohesive_energy_eV_per_atom": 5.33, "band_gap_eV": 0.9, "density_g_per_cm3": 6.03, "volume_Å3_per_atom": 19.44, "magnetic_order": "ferromagnetic", "kind_of_order_is_decided_in_this_method": false, "net_moment_μB_per_formula_unit": 5.0, "formation_energy_with_spin_orbit_eV_per_atom": -2.783, "band_gap_with_spin_orbit_eV": 0.67, "dimensions_of_bonding": 3, "is_polar": false, "nearest_neighbours_Å": {"Pu–O": 2.41, "La–O": 2.45, "Rb–O": 2.97}, "neighbours": {"Rb1": "6 O at 3.02 Å [RbO₆ octahedron, angles 78 to 102°]", "Rb2": "6 O (4 at 2.97 and 2 at 2.98 Å) [RbO₆ octahedron, angles 75 to 105°]", "La": "6 O (2 at 2.45 and 4 at 2.47 Å) [LaO₆ octahedron, angles 80 to 100°]", "Pu": "6 O at 2.41 Å [PuO₆ octahedron, angles 82 to 98°]", "O1": "3 La at 2.45 Å and 3 Rb at 2.98 Å", "O2": "1 Pu at 2.41 Å, 2 La at 2.47 Å and 3 Rb (2 at 2.97 and 1 at 3.02 Å)"}, "shortest_distances_of_other_pairs_Å": {"Rb–Rb": 3.71, "La–La": 3.71, "La–Pu": 3.71, "Rb–La": 3.9, "Rb–Pu": 3.9}, "lowest_mixture_of_other_formulas": [{"formula": "RbLaO2", "space_group": "R-3m", "share_of_atoms": 0.75, "formation_energy_eV_per_atom": -2.827, "structure_is_from": "the Materials Project"}, {"formula": "RbPu2O4", "space_group": "Pnma", "share_of_atoms": 0.219, "formation_energy_eV_per_atom": -3.072, "structure_is_by_analogy": true}, {"formula": "Rb", "share_of_atoms": 0.031}], "energy_above_that_mixture_meV_per_atom": 5}, "structure": {"cell": {"a": 7.418, "c": 19.587}, "sites": [["Rb", "3a", 0, 0, 0], ["Rb", "9e", 0.5, 0, 0], ["La", "9d", 0.5, 0, 0.5], ["Pu", "3b", 0, 0, 0.5], ["O", "6c", 0, 0, 0.2275], ["O", "18h", 0.1634, 0.8366, 0.5605]], "relaxed_in": "r²SCAN", "before_relaxation": {"source": "a calculated one from the Alexandria database", "space_group": "R-3m", "cell": {"a": 7.442, "c": 19.77}, "sites": [["Rb", "3a", 0, 0, 0], ["Rb", "9e", 0.5, 0, 0], ["La", "9d", 0.5, 0, 0.5], ["Pu", "3b", 0, 0, 0.5], ["O", "6c", 0, 0, 0.2268], ["O", "18h", 0.1623, 0.8377, 0.5598]]}}, "notes_on_the_results": {"notes": ["Through its 6 O, La shares edges with 4 La and 2 Pu. Through its 6 O, Pu shares edges with 6 La. That count leaves out Rb.", "The magnetic order is undecided, since the lowest states are too close to rank with confidence. The spins lie 7.4 Å or more apart and hardly couple, so they would be paramagnetic at all but the lowest temperatures.", "Whether the band gap is direct is left open, since the calculated cell is nearly 4 copies of a smaller one, whose bands it folds together. r²SCAN puts the filled 5f levels of plutonium too high and the empty ones too low, so the real gap may be much wider than r²SCAN's, as it was by 1.5 to 2 eV in our tests of three dioxides."]}, "run_times": {"relaxation_and_ground_state": ["The learned potential PET-OMat, first guess at the structure, which DFT may not use (16 atoms): 12 s on 4 vCPUs (AMD EPYC).", "r²SCAN single point, 4 runs (16 atoms, spin-polarised): from 29 s (3×3×3 k-mesh) to 68 s (98 k-points, light settings) on 4 vCPUs (Intel Xeon), summing to 3.6 min.", "r²SCAN single point, 15 runs (spin-polarised): from 14 s (32 atoms, 64 k-points, light settings) to 77 s (16 atoms, 9×9×9 k-mesh) on 16 vCPUs, summing to 8.7 min.", "r²SCAN relaxation, 3 runs (spin-polarised): from 3.0 min (32 atoms, 32 k-points, 5 steps) to 3.9 min (16 atoms, 72 k-points, 8 steps) on 16 vCPUs (Intel Xeon), summing to 10 min.", "r²SCAN single point with band energies, 3 runs (16 atoms, spin-polarised): from 29 s (48 k-points, bands at 12 k-points) to 77 s (5×5×5 k-mesh, bands at 114 k-points) on 16 vCPUs (Intel Xeon), summing to 3.0 min.", "r²SCAN+SOC single point with band energies, 2 runs (16 atoms, 48 k-points): 3.7 min (bands at 12 k-points) and 8.6 min (with a search for the band edges over many further k-points) on 16 vCPUs (Intel Xeon).", "Together these used 9.4 vCPU-hours."]}}